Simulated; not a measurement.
{"formula": "KZnPO4", "space_group": "Pna2_1", "property": "Seebeck coefficient against doping and temperature", "of": {"carriers": "holes"}, "method": {"name": "Boltzmann equation at a constant relaxation time, on HSE06's bands with spin–orbit coupling, as our own script fitted them to its levels and r²SCAN's", "program": "The DFT code and BoltzTraP2 26.3.1", "known_error": "In our only tests with gaps over 1 eV in r²SCAN, on three oxides and TiCoSb, whose gaps reach 2.2 eV, it fell short of all 14 measured coefficients, typically by a third."}, "notes": ["BoltzTraP2 interpolated the bands from 82 k-points that symmetry leaves distinct, and misses further points near the edges by about 1 meV.", "Each mass is that of one parabolic band with as many holes and the same conductivity or Seebeck coefficient.", "The values without an axis are for grains of all orientations side by side.", "While one sign of carrier conducts, the coefficient depends on how the relaxation time changes with energy, and not on its length. The second set of values has scattering in proportion to the density of states, which in doped crystals missed measurements by more, nearly always falling short, and sometimes had the wrong sign.", "Doping only moves the Fermi level in the static crystal's bands, which is crude at 10²¹ per cm³. Phonon drag and polarons are left out, and whether the crystal can be so doped or so heated isn't calculated.", "The remaining notes are on the crystal's structure and ground state.", "A real form can lie above another if it is made at high pressure or temperature. DFT can also misrank two forms, as r²SCAN puts rutile above anatase, and hcp Co above bcc.", "The gap in r²SCAN is typically 20 to 30% too narrow, by our tests."], "caution": "Some of these results are doubtful; see the notes after them.", "values": {"net_doping_per_cm3": [1e+18, 1e+19, 1e+20, 1e+21], "seebeck_coefficient_microvolt_per_K": {"300 K": [809, 610, 412, 216], "600 K": [867, 669, 470, 272], "900 K": [896, 698, 500, 301]}, "seebeck_coefficient_with_scattering_by_density_of_states_microvolt_per_K": {"300 K": [772, 574, 376, 181], "600 K": [853, 655, 457, 260], "900 K": [904, 707, 509, 312]}, "seebeck_coefficient_by_axis_microvolt_per_K": {"a": {"300 K": [834, 636, 438, 245], "600 K": [908, 710, 511, 314], "900 K": [931, 732, 534, 335]}, "b": {"300 K": [782, 583, 384, 185], "600 K": [835, 636, 438, 238], "900 K": [868, 670, 472, 273]}, "c": {"300 K": [844, 646, 447, 250], "600 K": [884, 686, 488, 288], "900 K": [905, 707, 508, 309]}}, "conductivity_over_relaxation_time_1e18_per_ohm_m_s": {"300 K": [0.002, 0.02, 0.2, 1.8], "600 K": [0.0011, 0.011, 0.11, 1.1], "900 K": [0.00082, 0.0082, 0.082, 0.8]}, "conductivity_over_relaxation_time_by_axis_1e18_per_ohm_m_s": {"a": {"300 K": [0.00069, 0.0069, 0.069, 0.65], "600 K": [0.00053, 0.0053, 0.053, 0.52], "900 K": [0.00046, 0.0046, 0.045, 0.45]}, "b": {"300 K": [0.0033, 0.033, 0.32, 2.8], "600 K": [0.0015, 0.015, 0.14, 1.3], "900 K": [0.00091, 0.0091, 0.09, 0.86]}, "c": {"300 K": [0.002, 0.02, 0.2, 2.0], "600 K": [0.0015, 0.015, 0.15, 1.4], "900 K": [0.0011, 0.011, 0.11, 1.1]}}, "fermi_level_below_the_valence_band_top_eV": {"300 K": [-0.2, -0.14, -0.08, -0.01], "600 K": [-0.44, -0.32, -0.21, -0.08], "900 K": [-0.7, -0.53, -0.35, -0.16]}, "conductivity_mass_in_electron_masses": {"300 K": [14, 14, 14, 15], "600 K": [25, 25, 25, 26], "900 K": [34, 34, 34, 35]}, "seebeck_mass_in_electron_masses": {"300 K": [12, 12, 11, 11], "600 K": [9.0, 9.0, 9.0, 8.7], "900 K": [7.5, 7.5, 7.5, 7.4]}, "highest_power_factor_over_relaxation_time_1e10_W_per_m_K2_s": {"300 K": 8.5, "600 K": 8.1, "900 K": 7.2}, "doping_at_that_power_factor_per_cm3": {"300 K": 1e+21, "600 K": 1e+21, "900 K": 1e+21}, "seebeck_coefficient_at_that_power_factor_microvolt_per_K": {"300 K": 216, "600 K": 272, "900 K": 301}, "gap_of_these_bands_eV": 6.04}, "structure": {"cell": {"a": 8.513, "b": 8.991, "c": 5.305}, "sites": [["K", "4a", 0.0029, 0.236, 0], ["Zn", "4a", 0.1965, 0.5845, 0.0092], ["P", "4a", 0.2087, 0.4238, 0.506], ["O", "4a", 0.0303, 0.4214, 0.48], ["O", "4a", 0.2178, 0.9366, 0.7398], ["O", "4a", 0.235, 0.7815, 0.1404], ["O", "4a", 0.2375, 0.0592, 0.1637]], "relaxed_in": "r²SCAN", "starting_structure": "a calculated one from the Materials Project"}, "ground_state": {"method": "r²SCAN", "program": "dft", "energy_above_hull_meV_per_atom": 10, "magnetic_order": "none"}, "notes_on_the_results": {"notes": ["The holes are so heavy that they may hop rather than move in bands, which the calculation assumes.", "The bands are r²SCAN's, corrected by a fit to HSE06's own levels at 36 k-points. Near the edges the fit misses a point that is left out of it by about 7 meV, on average.", "The bands have a gap of 6.04 eV, against a gap of 4.77 eV in r²SCAN with spin–orbit coupling.", "Within 0.3 eV of their top, the valence bands have maxima at the zone-boundary point k = (0.5, 0, 0) (one valley), at the zone-boundary point k = (0.5, 0, 0) (one valley, 0.02 eV lower), at the zone-boundary point k = (0.5, 0, 0) (one valley, shared by 2 bands, 0.04 eV lower), at the zone-boundary point k = (0, 0, 0.5) (one valley, in one spin–orbit branch, 0.07 eV lower) and further off at other points. Here k is in the reciprocal axes of the conventional cell. Near the valence band's top the fit misses one of HSE06's own levels by 25 meV, so a valley there may be only the fit's, and the holes' masses and coefficients may be well off. Valleys with a barrier of under 15 meV between them count as one. Where the coupling parts the spins, a valley that is named for a point may lie beside it.", "The highest power factor is sought among the dopings of 10¹⁷ to 10²¹ per cm³ that give the coefficient the carriers' own sign, and leave the Fermi level within 0.5 eV of the gap. At 300, 600 and 900 K it is still rising at one of those limits.", "The remaining notes are on the crystal's structure and ground state.", "The crystal lies 10 meV per atom above another structure of this formula, one from the Materials Project in space group P6_3."]}, "run_times": {"this_property": ["r²SCAN+SOC single point with band energies, 4 runs (28 atoms, 24 k-points): from 29 s (bands at 24 k-points) to 77 s (bands at 57 k-points) on 16 vCPUs, summing to 3.0 min.", "Gaussian-process model of a hybrid's correction to the bands, 3 runs: 1 to 2 s each on 4 vCPUs (AMD EPYC), summing to 5 s.", "HSE06+SOC single point with band energies, 3 runs (28 atoms, 8 k-points, light settings): from 3.6 min (bands at 9 k-points) to 6.4 min (bands at 12 k-points) on 32 vCPUs (Intel Xeon), summing to 15 min.", "BoltzTraP2, band interpolation and Boltzmann transport (28 atoms, 34 bands, 82 irreducible k-points): 7 s on 4 vCPUs (AMD EPYC).", "BoltzTraP2, band interpolation and search for valleys (28 atoms, 34 bands, 82 irreducible k-points): 4 s on 4 vCPUs (AMD EPYC).", "Together these used 8.6 vCPU-hours."]}}